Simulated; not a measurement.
{"formula": "RbGeIO6", "space_group": "P312", "property": "large polarons", "method": {"name": "r²SCAN, by Fröhlich's model and Feynman's solution of it, from the band masses, the Born charges and the vibrations at Γ", "program": "our DFT code", "known_error": "In our tests on six simple semiconductors and halides, the electrons' coupling lay within 20% of the value that follows from measurements in five (listed by Devreese, arXiv:cond-mat/0004497) and was half of it in CuCl (whose measured phonon we took from memory), and holes, edges of d or f bands and compounds of Pb, Bi or Po weren't tested."}, "notes": ["Spin–orbit coupling is left out. Where an edge is made of the levels of I, other than s levels, it can change that carrier's mass severalfold, and the other values change with the mass.", "Masses are in electron masses, at the polar phonons' energy from each band edge, and α is the Fröhlich coupling. The model leaves out short-range forces, which can trap a carrier whatever its α.", "Here k is in the reciprocal vectors of the cell that is given.", "The remaining notes are on the crystal's structure and ground state.", "The gap in r²SCAN is typically 20 to 30% too narrow, by our tests."], "values": {"electron_frohlich_coupling": 2.89, "electron_polaron_binding_meV": 149, "electron_polaron_mass_m_e": 1.2, "hole_frohlich_coupling": null, "hole_polaron_binding_meV": null, "hole_polaron_mass_m_e": null, "mean_longitudinal_polar_phonon_meV": 50}, "structure": {"cell": {"a": 5.035, "c": 6.434}, "sites": [["Rb", "1a", 0, 0, 0], ["Ge", "1d", "1/3", "2/3", 0.5], ["I", "1f", "2/3", "1/3", 0.5], ["O", "6l", 0.3835, 0.002, 0.6663]], "relaxed_in": "r²SCAN", "starting_structure": "a calculated one from the Materials Project"}, "ground_state": {"method": "r²SCAN", "program": "our DFT code", "energy_above_hull_meV_per_atom": 19, "magnetic_order": "none"}, "repeats": [{"of": "large polarons", "report": ["Where the record gives no value, any figure that this repeat has for it isn't a value either.", "Large polarons: repeated with the electronic permittivity and Born charges from finite fields in VASP with r²SCAN, and the bands from VASP, at its own edges.", "ε∞ is 2.84 and ε₀ is 6.75, and 1/ε∞ − 1/ε₀, as a mean over directions, is 0.202. The longitudinal polar modes that screen most lie between 15 and 91 meV. One mean stands for them only roughly.", "Electrons, at Γ: the conductivity mass is 0.64, and α uses ⟨√m⟩² = 0.66. With a mean phonon of 50 meV, α is 2.91 and the length √(ħ/2mω) is 10.8 Å. The polaron is bound by 150 meV, and its mass is 1.2.", "Holes, at a point near k = (0.5, −0.25, 0.43): the conductivity mass is 11, and α uses ⟨√m⟩² = 14. With a mean phonon of 49 meV, α is 13.48 and the length √(ħ/2mω) is 2.3 Å. The polaron is bound by 1100 meV, and its mass is 19000. With the band's anisotropy, the coupling is taken to add to the mass as α = 17.82 would in a round band. By direction and band, the masses run from about 4.6 to 37 or more, so one mass stands for them only roughly. The polaron's binding and mass are unsure, since so strongly coupled a carrier may well trap itself and hop, which a large polaron's model doesn't describe. None of these numbers for the holes counts as a value, since in r²SCAN they would be shared with another valley at M, within 0.05 eV of this one, which the model leaves out."]}], "notes_on_the_results": {"notes": ["ε∞ is 2.87 and ε₀ is 6.87, and 1/ε∞ − 1/ε₀, as a mean over directions, is 0.201. The longitudinal polar modes that screen most lie between 15 and 92 meV. One mean stands for them only roughly.", "Electrons, at Γ: the conductivity mass is 0.64, and α uses ⟨√m⟩² = 0.66. Summed over the polar modes, α is 2.89, and with a mean phonon of 50 meV the length √(ħ/2mω) is 10.8 Å. The polaron is bound by 149 meV, and its mass is 1.2.", "Holes, at a point near k = (0.5, −0.25, 0.43): the conductivity mass is 11, and α uses ⟨√m⟩² = 14. Summed over the polar modes, α is 13.38, and with a mean phonon of 49 meV the length √(ħ/2mω) is 2.3 Å. The polaron is bound by 1080 meV, and its mass is 19000. With the band's anisotropy, the coupling is taken to add to the polaron's mass as α = 17.84 would in a round band. By direction and band, the masses run from about 4.5 to 37 or more, so one mass stands for them only roughly. The polaron's binding and mass are unsure, since so strongly coupled a carrier may well trap itself and hop, which a large polaron's model doesn't describe. None of these numbers for the holes counts as a value, since in r²SCAN another valley at M, or a flat stretch of the band, lies within 0.05 eV of their edge, and the model leaves that out."]}, "run_times": {"this_property": ["Our DFT code, r²SCAN DFPT Γ-point phonons, permittivity and Born charges with their ground state (9 atoms, 81 k-points, further k-points of its own for the field's response): 42 s on 4 vCPUs (Intel Xeon 6975P-C).", "Our DFT code, r²SCAN single point with band energies, 4 runs (9 atoms, 81 k-points): from 8 s (bands at 1 k-point) to 15 s (bands at 56 k-points) on 4 vCPUs (AMD EPYC), summing to 44 s.", "Our DFT code, r²SCAN single point with band energies (9 atoms, 81 k-points, bands at 197 k-points): 10 s on 16 vCPUs (AMD EPYC).", "Together these used 8.4 vCPU-minutes."]}}